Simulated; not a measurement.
{"formula": "SrFe3(PO4)3", "space_group": "Imma", "property": "magnetic ground state among collinear orders", "method": {"name": "r²SCAN+U (U = 2.5 eV on Fe)", "program": "dft", "known_error": "On oxides and halides with a U in our tests, it told rightly whether a magnet has a net moment or is an antiferromagnet in 158 of 184, missed measured ordered moments by 0.3 μB on average, and gave an order to 10 of 11 that really have none. Its competing phases and elements may have used one too. Put on one zero, their energies agreed within 0.13 meV per atom in nine of ten, but about one magnetic run in fifty ended in another state."}, "notes": ["The moments are spins alone, and a site's is that within a sphere whose radius is about 0.4 of its atom's shortest bond.", "A label such as Fe1 counts that element's sites, in the structure's order.", "In our tests on oxides, the gap in r²SCAN with a U missed measured ones by 0.5 eV on average, and was about as often too wide as too narrow."], "caution": "Some of these results are doubtful; see the notes after them.", "structure": {"cell": {"a": 10.484, "b": 13.47, "c": 6.542}, "sites": [["Sr", "4e", 0, 0.25, 0.4002], ["Fe", "4a", 0, 0, 0], ["Fe", "8g", 0.25, 0.6321, 0.25], ["P", "4e", 0, 0.25, 0.9052], ["P", "8g", 0.25, 0.0733, 0.25], ["O", "8h", 0, 0.1574, 0.0417], ["O", "8i", 0.1164, 0.25, 0.76], ["O", "16j", 0.1386, 0.0012, 0.796], ["O", "16j", 0.2103, 0.1363, 0.4329]], "relaxed_in": "r²SCAN+U (U = 2.5 eV on Fe)", "starting_structure": "a measured one from the Crystallography Open Database"}, "values": {"magnetic_order": "antiferromagnetic", "kind_of_order_is_decided_in_this_method": true, "net_moment_μB_per_formula_unit": 0.0, "site_moments_μB": {"Fe1": [4.03, -4.03], "Fe2": [3.49, -3.49], "O1": [0.05, -0.05], "O3": [0.05, -0.05]}, "list_of_orders": [{"order": "the ground state's order (spins opposed in all of the Fe2–Fe2 pairs at 3.17 Å, all of the Fe1–Fe2 pairs at 3.57 Å and none of the Fe2–Fe2 pairs at 4.84 Å)", "energy_meV_per_magnetic_atom": -21}, {"order": "spins opposed in none of the Fe2–Fe2 pairs at 3.17 Å, all of the Fe1–Fe2 pairs at 3.57 Å and none of the Fe2–Fe2 pairs at 4.84 Å", "energy_meV_per_magnetic_atom": -19.4}, {"order": "spins opposed in none of the Fe2–Fe2 pairs at 3.17 Å, half of the Fe1–Fe2 pairs at 3.57 Å and all of the Fe2–Fe2 pairs at 4.84 Å", "energy_meV_per_magnetic_atom": -16.2}, {"order": "parallel spins", "energy_meV_per_magnetic_atom": 0}]}, "ground_state": {"method": "r²SCAN+U", "program": "dft", "energy_above_hull_meV_per_atom": 0}, "notes_on_the_results": {"notes": ["By their coarse meshes of k-points, the list's energies can be several meV off.", "Spins are opposed in all of the Fe2–Fe2 pairs at 3.18 Å and in all of the Fe1–Fe2 pairs at 3.57 Å. The spins form alternating (010) layers, 1.8 to 3.2 Å apart.", "This is the lowest state found from 18 collinear starts. The list's distances and energies, per Fe, are from rougher runs with fewer k-points, on the structure relaxed from parallel spins. With the two compared states relaxed and with the full k-points, this state lies 22 meV per Fe below parallel spins. The list leaves out further states, from −15.1 up.", "The electrons with a U may settle in several states, and this is the lowest that a search found in this cell."]}}